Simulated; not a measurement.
{"formula": "CdZnO2", "space_group": "Pna2_1", "property": "point defect", "of": {"defect": "Li on Cd's site"}, "method": {"name": "HSE06 supercell at one k-point, with the atoms held where r²SCAN left them after a search in PBEsol, and corrected for its size", "program": "VASP 6.6.1, with our DFT code for the band gap and the permittivities, and pydefect 0.10.1 for the correction", "known_error": "Only two deep acceptors' levels were checked, which were 0.06 and 0.13 eV deeper than measured; it binds localised holes less deeply than our study in r²SCAN, by up to 2 eV in the widest gaps."}, "notes": ["This Li has no valence electron left to give once the defect's charge is −1, so at +1 the further holes are on the host's atoms. Only the nearest neighbours are listed, so longer bonds may be left out.", "The remaining notes are on the crystal's structure and ground state.", "The gap of an oxide of Zn, Cd, In or tetravalent Sn in r²SCAN is often half the real one."], "caution": "Some of these results are doubtful; see the notes after them.", "values": {"host_band_gap_eV": 1.6, "stable_charges": [1, -1], "further_charges_may_be_stable": true, "transition_levels": [{"charges": "+1/-1", "above_valence_band_eV": 0.21, "below_conduction_band_eV": 1.39}]}, "structure": {"cell": {"a": 5.896, "b": 6.891, "c": 5.452}, "sites": [["Cd", "4a", 0.0898, 0.1229, 0], ["Zn", "4a", 0.0765, 0.6266, 0.0028], ["O", "4a", 0.0614, 0.6076, 0.3634], ["O", "4a", 0.1004, 0.1423, 0.4069]], "relaxed_in": "r²SCAN", "starting_structure": "a calculated one from the Alexandria database"}, "ground_state": {"method": "r²SCAN", "program": "our DFT code", "energy_above_hull_meV_per_atom": 41, "magnetic_order": "none"}, "notes_on_the_results": {"notes": ["Charges from +1 to −1 were calculated, in a supercell of 64 atoms whose images lie 10.6 Å apart. There, at one mean-value k-point, away from Γ, VASP relaxed ten defect structures with PBEsol, and then, with r²SCAN, the best at each charge that the defect held. A relaxation stops, often at its first step in the second functional, once it is predicted to gain under 4 meV more in the first or 8 meV in the second, and that gain is counted. One that runs out of steps may have up to 50 meV left. The size correction (after Kumagai and Oba) uses a static permittivity of 10.1 to 11.1 by axis, from our DFT code's perturbation theory with r²SCAN. That functional gives this crystal a direct gap of only 0.48 eV, so the permittivity is a rough one, from a coarse k-mesh that avoids the points of high symmetry.", "VASP then ran HSE06 on three of the defect's structures and on the perfect cell, with the atoms held. Those are the states that were stable in r²SCAN or might become so, and the hybrid hasn't tested any other charge. The valence-band top is the perfect cell's highest level, moved by r²SCAN's step from its k-point to the true top, and the gap of 1.6 eV is HSE06's by our DFT code.", "As the Fermi level rises through the gap, the defect's charge goes from +1 to −1. (+1/−1) lies 0.21 eV above the valence-band top and 1.39 eV below the conduction-band bottom. It takes more than one electron at once, but there the charge 0 lies 0.08 eV higher by a hydrogen-like estimate, so near that a negative U isn't shown.", "Counting from the valence-band top, the study from r²SCAN's energies, in the same gap, has (+1/0) at 0.08 eV; (0/−1) at 0.15 eV. That study's energy at a charge of 0 isn't plain r²SCAN's, whose self-interaction tends to spread a carrier. The trapped hole's energy is taken from its orbital, as calculated in the same structure without that carrier.", "At a charge of −1, it has 4 O at 2.04 to 2.09 Å, where Cd had 4 O at 2.19 to 2.22 Å. At a charge of +1, it has 4 O at 1.91 to 2.05 Å, where Cd had 4 O at 2.19 to 2.22 Å, and lies 0.3 Å off the site, and one O atom has moved 1.3 Å off its site, and two O have formed a bond of 1.54 Å.", "At a charge of +1, HSE06 leaves a force of 1.0 eV/Å, net of any in the perfect cell, on an atom, so that state might gain up to some tenths of an eV by relaxing.", "A charge of 0 came out stable in r²SCAN, and here its energy is only an estimate, so the level that skips it may be false.", "The remaining notes are on the crystal's structure and ground state.", "Learned potentials relaxed some other structures of this formula and put them higher, and DFT didn't calculate them, so one may still be lower."]}, "run_times": {"this_property": ["Our DFT code, r²SCAN single point (16 atoms, 48 k-points): 11 s on 4 vCPUs (AMD EPYC).", "Our DFT code, HSE06 single point (16 atoms, 90 k-points): 1.8 min on 16 vCPUs (AMD EPYC).", "Our DFT code, r²SCAN single point with band energies (16 atoms, 108 k-points, bands at 4 k-points): 20 s on 4 vCPUs (AMD EPYC).", "Our DFT code, r²SCAN DFPT permittivity and Born charges with their ground state (16 atoms, 32 k-points): 2.6 min on 16 vCPUs (AMD EPYC).", "Our DFT code, r²SCAN DFPT Γ-point phonons with their ground state (16 atoms, 32 k-points): 14 min on 16 vCPUs (AMD EPYC).", "pydefect, finite-size charge corrections, 15 runs: 2 to 3 s each on 4 vCPUs, summing to 32 s.", "Its runs, timed or not, include those on the perfect crystal, and the semilocal search for the defect's structures."]}}